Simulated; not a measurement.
{"formula": "VPt9Ga2", "space_group": "P4/mmm", "property": "plasma frequency and Fermi velocity", "method": {"name": "r²SCAN", "program": "The DFT code and BoltzTraP2 26.3.1", "known_error": "In our tests on 28 metals, its plasma frequencies missed the measured ones by 13% in the median and were mostly too high, most of all in the magnets Fe and FeSn, at 1.7 and 2.6 times the measured."}, "notes": ["BoltzTraP2 interpolated the bands from 300 irreducible k-points. The sums over the Fermi surface are at 300 K, without spin–orbit coupling. The plasma frequency is Drude's, unscreened. All electrons are taken to have one mean free path λ, which isn't calculated. Correlations that make electrons heavier are left out.", "These are the figures of the magnetic order that is given, and can change much with that order.", "The remaining notes are on the crystal's structure and ground state.", "r²SCAN can give a metal moments that are too large, or that the real one lacks, and can choose the wrong order."], "caution": "The crystal's structure or ground state is in some doubt; see the notes after the results.", "values": {"plasma_frequency_eV": 3.69, "rms_fermi_velocity_1e5_m_per_s": 3.36, "resistivity_times_mean_free_path_1e-16_ohm_m2": 13.2, "lowest_plasma_frequency_eV": 3.23, "highest_plasma_frequency_eV": 3.9, "resistivity_times_mean_free_path_along_best_axis_1e-16_ohm_m2": 11.9, "resistivity_times_mean_free_path_along_worst_axis_1e-16_ohm_m2": 16.9, "spin_polarisation_of_current_percent": 4}, "structure": {"cell": {"a": 3.903, "c": 11.713}, "sites": [["V", "1a", 0, 0, 0], ["Pt", "1c", 0.5, 0.5, 0], ["Pt", "2e", 0, 0.5, 0.5], ["Pt", "2h", 0.5, 0.5, 0.3317], ["Pt", "4i", 0, 0.5, 0.1629], ["Ga", "2g", 0, 0, 0.3362]], "relaxed_in": "r²SCAN", "starting_structure": "a calculated one, made by putting other elements into a structure from the Materials Project or the Crystallography Open Database and relaxing it with the learned potential PET-OMat"}, "ground_state": {"method": "r²SCAN", "program": "dft", "energy_above_hull_meV_per_atom": 0, "magnetic_order": "ferromagnetic", "kind_of_order_is_decided_in_this_method": false}, "notes_on_the_results": {"notes": ["The plasma frequency is 3.90 eV in the ab plane and 3.23 along c, with a root mean square of 3.69.", "The resistivity times λ is 11.9 × 10⁻¹⁶ Ω m² in the ab plane and 16.9 along c, with a harmonic mean of 13.2.", "The mean plasma frequency is 2.66 eV for the majority spin and 2.55 eV for the minority spin, which add in squares. In these sums the two spins have 0.39 and 0.29 states per eV and atom, with root-mean-square velocities of 3.21 and 3.55 × 10⁵ m/s. With one relaxation time, the current's spin polarisation is 4%, in favour of the majority spin.", "The remaining notes are on the crystal's structure and ground state.", "The magnetic order is undecided, since the lowest states are too close to rank with confidence."]}, "run_times": {"this_property": ["r²SCAN single point with band energies, 5 runs (12 atoms, 648 k-points, spin-polarised): from 20 s (bands at 56 k-points) to 54 s (bands at 320 k-points) on 16 vCPUs, summing to 3.0 min.", "BoltzTraP2, band interpolation and Boltzmann transport, 3 runs (12 atoms, 19 bands): from 7 s (56 irreducible k-points) to 10 s (300 irreducible k-points) on 4 vCPUs (AMD EPYC), summing to 25 s.", "Together these used 50 vCPU-minutes."]}}